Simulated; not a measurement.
{"formula": "Rb2NaReO4", "space_group": "I-4", "property": "relaxed structure and formation energy", "method": {"name": "r²SCAN", "program": "dft", "known_error": "On oxides and halides in our tests, it missed measured formation enthalpies by 0.07 eV per atom and volumes by 1% on average. Its competing phases and elements may have used any of our builds. Put on one zero, their energies agreed within 0.13 meV per atom in nine of ten, but about one magnetic run in fifty ended in another state."}, "notes": ["A learned potential took the relaxation's first steps, and DFT finished it. No distortion of lower symmetry was looked for, except any that an order of spins or orbitals brings, so the crystal may be unstable against one.", "The values with spin–orbit coupling rest on a further run, with no atom moved. All the others leave it out.", "The hull is built from a list of measured and predicted phases of these elements, in the same method. Most of those were relaxed by a learned potential and then loosely by DFT, which in a few left the potential's cell as it was.", "In our tests the cohesive energies of 22 transition metals missed by 0.4 eV per atom on average, and a compound carries its elements' errors in proportion.", "A label such as Rb1 counts that element's sites, in the structure's order.", "The formation energy is relative to bcc Rb, bcc Na, hcp Re and O₂ molecules.", "Our list of phases has no other structure of this formula, so none was compared.", "The gap in r²SCAN is typically 20 to 30% too narrow, by our tests."], "structure": {"cell": {"a": 6.268, "c": 7.555}, "sites": [["Rb", "2a", 0, 0, 0], ["Rb", "2c", 0, 0.5, 0.25], ["Na", "2b", 0, 0, 0.5], ["Re", "2d", 0, 0.5, 0.75], ["O", "8g", 0.145, 0.2633, 0.6808]], "relaxed_in": "r²SCAN", "before_relaxation": {"source": "a calculated one from the Alexandria database", "space_group": "I-4", "cell": {"a": 6.35, "c": 7.757}, "sites": [["Rb", "2a", 0, 0, 0], ["Rb", "2c", 0, 0.5, 0.25], ["Na", "2b", 0, 0, 0.5], ["Re", "2d", 0, 0.5, 0.75], ["O", "8g", 0.1431, 0.262, 0.682]]}}, "values": {"formation_energy_eV_per_atom": -1.804, "energy_above_hull_meV_per_atom": 36, "cohesive_energy_eV_per_atom": 4.49, "band_gap_eV": 1.94, "gap_is_direct": false, "least_direct_gap_eV": 2.14, "density_g_per_cm3": 4.97, "volume_Å3_per_atom": 18.55, "magnetic_order": "none", "formation_energy_with_spin_orbit_eV_per_atom": -1.798, "band_gap_with_spin_orbit_eV": 1.91, "least_direct_gap_with_spin_orbit_eV": 2.12, "dimensions_of_bonding": 3, "is_polar": false, "nearest_neighbours_Å": {"Re–O": 1.82, "Na–O": 2.33, "Rb–O": 2.82}, "neighbours": {"Rb1": "8 O (4 at 3.00 and 4 at 3.06 Å)", "Rb2": "4 O at 2.82 Å [RbO₄, with angles of 92 and 159°; 4 more O at 3.69 Å]", "Na": "4 O at 2.33 Å [NaO₄ tetrahedron]", "Re": "4 O at 1.82 Å [ReO₄, with angles of 95 and 147°]", "O": "1 Re at 1.82 Å, 1 Na at 2.33 Å and 3 Rb (1 at 2.82, 1 at 3.00 and 1 at 3.06 Å)"}, "shortest_distances_of_other_pairs_Å": {"Rb–Rb": 3.66, "Rb–Na": 3.66, "Rb–Re": 3.66, "Na–Re": 3.66}, "lowest_mixture_of_other_formulas": [{"formula": "Rb3ReO4", "space_group": "Pnma", "share_of_atoms": 0.533, "formation_energy_eV_per_atom": -1.821, "structure_is_by_analogy": true}, {"formula": "Na5ReO6", "space_group": "C2/m", "share_of_atoms": 0.3, "formation_energy_eV_per_atom": -1.912, "structure_is_from": "the Materials Project"}, {"formula": "Rb3ReO5", "space_group": "P3_121", "share_of_atoms": 0.15, "formation_energy_eV_per_atom": -1.967, "structure_is_by_analogy": true}, {"formula": "Re", "share_of_atoms": 0.017}], "energy_above_that_mixture_meV_per_atom": 36}, "notes_on_the_results": {"notes": ["Through its 4 O, Na shares corners with 4 Re. Through its 4 O, Re shares corners with 4 Na. That count leaves out Rb.", "No moments survive from a start with parallel spins.", "The band gap is indirect, from the zone-boundary point k = (0.5, 0.5, 0.5) to the zone-boundary point k = (0, 0, 1). The least direct gap lies at the zone-boundary point k = (0.5, 0, 0.5). Here k is in the reciprocal axes of the conventional cell."]}, "run_times": {"relaxation_and_ground_state": ["The learned potential PET-MAD, first guess at the structure, which DFT may not use (8 atoms): 10 s on 4 vCPUs (Intel Xeon).", "r²SCAN single point, 3 runs (8 atoms): from 7 s (4×4×4 k-mesh) to 13 s (288 k-points) on 4 vCPUs (Intel Xeon), summing to 28 s.", "r²SCAN relaxation (8 atoms, 4×4×4 k-mesh, 6 steps): 12 s on 4 vCPUs (Intel Xeon).", "r²SCAN single point with band energies, 3 runs (8 atoms, 4×4×4 k-mesh): from 9 s (bands at 52 k-points) to 21 s (bands at 75 k-points) on 4 vCPUs (Intel Xeon), summing to 39 s.", "r²SCAN+SOC single point with band energies (8 atoms, 4×4×4 k-mesh, bands at 9 k-points): 17 s on 4 vCPUs (Intel Xeon).", "Together these used 7.1 vCPU-minutes."]}}